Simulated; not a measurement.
{"formula": "Tl2TeBr6", "space_group": "P4/mnc", "property": "the band gap as a Kohn–Sham gap plus an explicit derivative discontinuity", "method": {"name": "the GLLB-SC potential, starting from the crystal as relaxed in r²SCAN+rVV10", "program": "GPAW 26.7.0", "run_in": "GLLB-SC", "in_general": "Kuisma and colleagues' potential (2010) models exact exchange, and jumps when an electron is added. It runs self-consistently on the ground state's structure, in any antiferromagnetic order, without spin–orbit coupling. Against measured gaps (Tran and Blaha's list, 2017), at measured cells, ours err by 0.35 eV without bias for 29 common s–p semiconductors. They average 0.8 eV too high for 19 wide-gap insulators, and 0.9 too low for four copper(I) compounds. GPAW gives the levels and the discontinuity, and our own scripts find the band edges. Any check in JDFTx uses pseudopotentials from an atomic solver of our own, since it can't read GPAW's files."}, "structure": {"cell": {"a": 7.28, "c": 10.987}, "sites": [["Tl", "4d", 0, 0.5, 0.25], ["Te", "2a", 0, 0, 0], ["Br", "4e", 0, 0, 0.2476], ["Br", "8h", 0.2052, 0.3097, 0]], "relaxed_in": "r²SCAN+rVV10", "starting_structure": "a measured one from the Crystallography Open Database"}, "values": {"band_gap_in_GLLB-SC_in_eV": 3.22, "excess_of_the_least_direct_gap_over_the_band_gap_in_GLLB-SC_in_eV": 0.19}, "notes_on_the_results": {"notes": ["Band gap in GLLB-SC, by GPAW, on the structure that r²SCAN+rVV10 gave: 3.22 eV, indirect, from M to R. The least direct gap is 3.41 eV, at R.", "The Kohn–Sham levels lie 2.30 eV apart, and the derivative discontinuity raises the empty ones by 0.92 eV.", "Band gap in r²SCAN+rVV10 itself, by our DFT code in the ground state: 2.21 eV, indirect, from M to R."]}, "run_times": {"this_calculation": ["GPAW, GLLB-SC ground state and band-edge search (18 atoms, 36 k-points): 8.2 min on 16 vCPUs (AMD EPYC)."]}}